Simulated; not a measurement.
{"formula": "K2Hg(CN)4", "space_group": "Fd-3m", "property": "relaxed structure and ground state", "method": {"name": "BEEF-vdW", "program": "VASP 6.6.1", "in_general": "The crystal is relaxed with density functional theory in VASP, a plane-wave PAW code, using BEEF-vdW, a nonlocal van der Waals functional that was trained on molecules, solids and surfaces, with spin. DFT starts from a learned potential's guess (PET-MAD or PET-OMat) where that lies near the starting structure, and from the starting structure too where the guess goes far. A few collinear magnetic orders are tried wherever a moment survives, and the relaxation keeps the starting symmetry unless such an order lowers it. All this is at 0 K, for perfectly ordered crystals, without zero-point energy, spin–orbit coupling or a Hubbard U. VASP gives the energies, forces and stresses, and our own optimiser moves the atoms and the cell, with the stress corrected for the finite cutoff."}, "structure": {"origin_choice": 2, "cell": {"a": 13.085}, "sites": [["K", "16c", 0, 0, 0], ["Hg", "8b", 0.375, 0.375, 0.375], ["C", "32e", 0.2763, 0.2763, 0.2763], ["N", "32e", 0.2248, 0.2248, 0.2248]], "relaxed_in": "BEEF-vdW", "starting_structure": "a calculated one from the Materials Project", "before_relaxation": {"space_group": "Fd-3m", "origin_choice": 2, "cell": {"a": 13.026}, "sites": [["K", "16c", 0, 0, 0], ["Hg", "8b", 0.375, 0.375, 0.375], ["C", "32e", 0.2771, 0.2771, 0.2771], ["N", "32e", 0.2251, 0.2251, 0.2251]]}}, "values": {"volume_Å3_per_atom": 25.46, "density_g_per_cm3": 2.27, "formation_energy_eV_per_atom": -0.012, "band_gap_eV": 5.73, "least_direct_gap_eV": 5.82, "magnetic_order": "none"}, "notes_on_the_results": {"notes": ["Relaxed K₂Hg(CN)₄: space group Fd-3m, 22 atoms in the primitive cell, 25.46 Å³ per atom, 2.27 g/cm³", "Neighbours: K has 6 N at 2.98 Å [KN₆ octahedron, angles 77 to 103°]. Hg has 4 C at 2.24 Å [HgC₄ tetrahedron]. C has 1 N at 1.17 Å and 1 Hg at 2.24 Å (N–C–Hg 180°). N has 1 C at 1.17 Å and 3 K at 2.98 Å.", "Formation energy: −0.012 eV per atom, from bcc K (space group Im-3m), fcc Hg (space group Fm-3m, not its usual form; BEEF-vdW hardly binds mercury, so this is a much expanded insulator, and not the metal), graphite (space group P6_3/mmc) and N₂ molecules.", "Magnetism: no moments survive from a start with parallel spins.", "Band gap (BEEF-vdW): 5.73 eV, indirect, from X to Γ. The least direct gap is 5.82 eV, at Γ."]}, "run_times": {"this_calculation": ["The learned potential PET-MAD, first guess at the structure, which DFT may not use (22 atoms): 12 s on 4 vCPUs (Intel Xeon).", "VASP, BEEF-vdW single point, 2 runs (22 atoms): 86 s (2×2×2 k-mesh, spin-polarised, light settings) and 1.8 min (4×4×4 k-mesh) on 32 vCPUs.", "The learned potential PET-OMat, finite-difference Hessian to precondition DFT's relaxation (22 atoms): 9 s on 4 vCPUs (Intel Xeon).", "VASP, BEEF-vdW relaxation (22 atoms, 2×2×2 k-mesh, 3 steps): 2.5 min on 32 vCPUs (Intel Xeon).", "VASP, BEEF-vdW single point with band energies (22 atoms, 16 k-points, bands at 45 k-points): 5.1 min on 32 vCPUs (AMD EPYC).", "Together these used 5.8 vCPU-hours."]}}